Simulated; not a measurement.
{"formula": "CdAt2", "space_group": "R-3m", "property": "refractive index and optical absorption", "method": {"name": "r²SCAN+rVV10 by independent particles, moved to HSE06's gap, without excitons, local fields, phonons or spin–orbit coupling", "program": "dft", "known_error": "In our tests on 54 crystals with direct gaps over 1.2 eV, it missed the refractive index measured below the gap by 3% on average, while Abbe numbers were about a quarter too high, and absorption near the edge was often only half the measured."}, "notes": ["Local fields would lower the index and the absorption most for light polarised perpendicular to its layers. In our tests on four layered semiconductors, that index less the one within the layers was 0.2 to 0.6 too high, so a large birefringence may be half the real one, and a small one many times too small or of the wrong sign.", "The onsets share the error of HSE06's gap. We have no test against measurement on compounds of Po or At, and in our tests on 56 of Tl, Pb or Bi, HSE06 without spin–orbit coupling missed the measured gap by 0.5 eV on average, and was usually too wide.", "The remaining notes are on the crystal's structure and ground state.", "Nearly all the compounds of At from which the hull is built are copies of like elements' compounds, so a missing competing phase is likelier than usual.", "Spin–orbit coupling, left out unless a result names it, is strong in At. In our r²SCAN tests it raised four astatides' formation energies by 0.2 eV per At atom, lowered KAtF₄'s by as much, and narrowed the astatides' gaps by up to 0.9 eV.", "The gap in r²SCAN+rVV10 is typically 20 to 30% too narrow, by our tests.", "With spin–orbit coupling a gap in r²SCAN+rVV10 is usually too narrow, so it needn't be nearer the real one than the gap without."], "caution": "Some of these results are doubtful; see the notes after them.", "values": {"refractive_index_at_long_wavelengths": 2.47, "electronic_permittivity": 6.1, "refractive_index_at_589_nm": 2.7, "refractive_index_at_589_nm_by_polarisation": {"across c": 2.71, "along c": 2.68}, "birefringence_at_long_wavelengths": 0.03, "birefringence_at_589_nm": 0.032, "abbe_number": null, "onset_of_direct_absorption_at_1_per_μm_eV": 2.39, "onset_above_band_gap_eV": 0.27, "onset_of_direct_absorption_at_10_per_μm_eV": 3.33, "direct_absorption_at_589_nm_per_μm": 0, "efficiency_of_an_ideal_solar_cell_0.5_μm_thick_by_direct_absorption_percent": 12.7}, "structure": {"cell": {"a": 4.351, "c": 21.255}, "sites": [["Cd", "3a", 0, 0, 0], ["At", "6c", 0, 0, 0.2492]], "relaxed_in": "r²SCAN+rVV10", "starting_structure": "a guess, made by putting other elements into another crystal's structure, with its cell estimated from like compounds, by learned potentials and a fit to DFT's volumes"}, "ground_state": {"method": "r²SCAN+rVV10", "program": "dft", "energy_above_hull_meV_per_atom": 0, "magnetic_order": "none"}, "notes_on_the_results": {"notes": ["Every transition is moved up by 0.34 eV, which makes the least direct gap 2.34 eV, as in HSE06. The band gap in HSE06 is 2.12 eV, and without phonons nothing is absorbed between the two.", "The transition across r²SCAN+rVV10's least direct gap, at Γ, is allowed: its Kane energy 2|p|²/m is 4.31 eV, as a mean over polarisations (0.00 across c and 13 along c). That is summed over the 3 transitions within about 0.03 eV of the lowest. Another strong transition lies only 0.07 eV higher, and isn't counted.", "The polarisations' onsets lie close together: their spread, from where one reaches 1 per μm to where all do, is 0.05 eV.", "Up to 9 eV, the mean ε₂, smoothed by 0.1 eV, has peaks of 11 at 4.4 eV, 11 at 6.0 eV and 6.3 at 7.1 eV.", "The mean index rises by 0.2407 from 656 to 486 nm, for an Abbe number of 7.1, which doesn't count, since the crystal absorbs at or near those wavelengths.", "Sunlight (AM1.5G) offers 12.0 mA/cm² above the band gap of 2.12 eV, of which a film 500 nm thick on a mirror, with no reflection at its front, absorbs 7.6 by direct transitions. With only the radiative loss of a perfect absorber with that gap, a film's efficiency would be 12.7%.", "Spin–orbit coupling, which is left out, narrows the least direct gap by 0.92 eV, and may move the onsets by as much. The absorption at 589 nm could then be much stronger. A solar cell's efficiency could be far from this one."]}, "run_times": {"this_property": ["HSE06 single point with band energies (3 atoms, 108 k-points, bands at 3 k-points): 21 s on 16 vCPUs (AMD EPYC).", "r²SCAN+rVV10 single point with independent-particle optics, 2 runs (3 atoms, 196 k-points): 11 s (1 k-point for the optics, 8 empty bands) and 3.1 min (21 empty bands, k·p interpolation between the k-points) on 4 vCPUs (AMD EPYC).", "Together these used 19 vCPU-minutes."]}}